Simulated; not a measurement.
{"formula": "Lu3Pd2Ga9", "space_group": "Immm", "property": "relaxed structure and formation energy", "method": {"name": "r²SCAN", "program": "dft", "known_error": "On alloys and other crystals with few anions or none in our tests, it missed measured formation enthalpies by 0.05 eV per atom and volumes by 1.5% on average. Its competing phases and elements may have used any of our builds. Put on one zero, their energies agreed within 0.13 meV per atom in nine of ten, but about one magnetic run in fifty ended in another state."}, "notes": ["A learned potential took the relaxation's first steps, and DFT finished it. No distortion of lower symmetry was looked for, except any that an order of spins or orbitals brings, so the crystal may be unstable against one.", "The hull is built from a list of measured and predicted phases of these elements, in the same method. Most of those were relaxed by a learned potential and then loosely by DFT, which in a few left the potential's cell as it was.", "In our tests the cohesive energies of 22 transition metals missed by 0.4 eV per atom on average, and a compound carries its elements' errors in proportion.", "The states at the Fermi level are averaged over about 0.1 eV.", "A label such as Lu1 counts that element's sites, in the structure's order.", "The formation energy is relative to hcp Lu (ferromagnetic in r²SCAN, unlike the real metal; the moments lower that metal by about 25 meV per Lu atom), fcc Pd (ferromagnetic in r²SCAN, unlike the real metal; the moments lower that metal by about 10 meV per Pd atom) and α-Ga.", "Our list of phases has no other structure of this formula, so none was compared."], "values": {"formation_energy_eV_per_atom": -0.641, "energy_above_hull_meV_per_atom": 0, "cohesive_energy_eV_per_atom": 3.98, "band_gap_eV": 0.0, "states_at_fermi_level_per_eV_per_atom": 0.16, "unenhanced_sommerfeld_coefficient_mJ_per_K2_per_mol_of_atoms": 0.39, "density_g_per_cm3": 9.33, "volume_Å3_per_atom": 17.35, "magnetic_order": "none", "dimensions_of_bonding": 3, "is_polar": false, "nearest_neighbours_Å": {"Ga–Ga": 2.47, "Pd–Ga": 2.57, "Lu–Pd": 3.0, "Lu–Ga": 3.03}, "neighbours": {"Lu1": "12 Ga (8 at 3.10 and 4 at 3.15 Å), 4 Pd at 3.64 Å and 2 Lu at 3.69 Å", "Lu2": "2 Pd at 3.00 Å, 14 Ga at 3.03 to 3.49 Å and 1 Lu at 3.69 Å", "Pd": "8 Ga (2 at 2.57, 2 at 2.72 and 4 at 2.73 Å) and 2 Lu at 3.00 Å", "Ga1": "4 Ga at 2.66 Å, 4 Pd at 2.72 Å and 4 Lu at 3.24 Å", "Ga2": "4 Ga (2 at 2.54 and 2 at 2.66 Å), 2 Pd at 2.73 Å and 4 Lu (2 at 3.03, 1 at 3.15 and 1 at 3.31 Å)", "Ga3": "4 Ga (1 at 2.47, 2 at 2.54 and 1 at 2.66 Å), 1 Pd at 2.57 Å and 4 Lu (2 at 3.03 and 2 at 3.10 Å)"}, "shortest_distances_of_other_pairs_Å": {"Pd–Pd": 3.45}, "lowest_mixture_of_other_formulas": [{"formula": "Lu6Pd5Ga17", "space_group": "C2/m", "share_of_atoms": 0.625, "formation_energy_eV_per_atom": -0.681, "structure_is_by_analogy": true}, {"formula": "Lu4PdGa12", "space_group": "Im-3m", "share_of_atoms": 0.247, "formation_energy_eV_per_atom": -0.577, "structure_is_from": "the Materials Project"}, {"formula": "Lu4Pd3Ga16", "space_group": "P4/mmm", "share_of_atoms": 0.128, "formation_energy_eV_per_atom": -0.55, "structure_is_by_analogy": true}], "energy_above_that_mixture_meV_per_atom": -2}, "structure": {"cell": {"a": 4.21, "b": 9.376, "c": 12.306}, "sites": [["Lu", "2a", 0, 0, 0], ["Lu", "4i", 0, 0, 0.3002], ["Pd", "4h", 0, 0.1838, 0.5], ["Ga", "2d", 0.5, 0, 0.5], ["Ga", "8l", 0, 0.2825, 0.1386], ["Ga", "8l", 0, 0.368, 0.3449]], "relaxed_in": "r²SCAN", "before_relaxation": {"source": "a calculated one from the Materials Project", "space_group": "Immm", "cell": {"a": 4.27, "b": 9.461, "c": 12.411}, "sites": [["Lu", "2a", 0, 0, 0], ["Lu", "4i", 0, 0, 0.2998], ["Pd", "4h", 0, 0.181, 0.5], ["Ga", "2d", 0.5, 0, 0.5], ["Ga", "8l", 0, 0.2826, 0.1368], ["Ga", "8l", 0, 0.3677, 0.3449]]}}, "notes_on_the_results": {"notes": ["No lower state came from starting with parallel spins.", "Its electrons could fill whole bands, but these overlap the next by at least 0.88 eV."]}, "run_times": {"relaxation_and_ground_state": ["r²SCAN single point, 4 runs (14 atoms): from 18 s (135 k-points, light settings) to 31 s (135 k-points, spin-polarised, light settings) on 4 vCPUs (AMD EPYC), summing to 99 s.", "r²SCAN single point (14 atoms, 400 k-points): 15 s on 16 vCPUs (AMD EPYC).", "r²SCAN relaxation, 2 runs (14 atoms): 20 s (400 k-points, 4 steps) and 23 s (160 k-points, 8 steps) on 16 vCPUs (AMD EPYC).", "r²SCAN single point with band energies (14 atoms, 288 k-points, bands at 166 k-points): 26 s on 16 vCPUs (AMD EPYC).", "Together these used 29 vCPU-minutes."]}}